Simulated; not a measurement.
{"formula": "Y2Rh5InGe2", "space_group": "P4/mbm", "property": "orbital make-up of the electronic states", "method": {"name": "r²SCAN, with Löwdin's projections of the states", "program": "our DFT code", "known_error": "In our tests on 61 crystals, our DFT code and VASP agreed within 0.05 eV on a centre and 1 point on a share nine times in ten, but another choice of orbitals often changes a share by 10 to 60% of itself, and typically moves a centre by 0.1 eV, or by 0.3 for an early metal's d and 0.7 for a metal's p."}, "notes": ["Our DFT code projects the states on free atoms' orbitals, made orthogonal by Löwdin's method, and our own script averages over energy, so counts and shares are approximate.", "A shell's centre is the mean energy of the middle 80% of its filled states, over all its element's atoms, and its marks are the means around their 10% and 90% points. Its count includes its share of the bonds, so a formally empty shell has one too.", "Energies are from the Fermi level, and states are counted down to −12 eV, or −17 for Y 4d, In 5s, In 5p, Ge 4s and Ge 4p. A shell may have gaps between its marks, so its centre is a mean and needn't be a level. Weight in a distant band can pull a mark far out, and the centre too.", "Densities of states are of both spins, and are converged to about 5%, except beside narrow peaks and in dips. Those at the Fermi level are averaged over about 0.1 eV, so beside a steep edge they take in its tail.", "The rest of the states lies in shells that aren't named, such as most elements' outer s, or in no orbital, as between the atoms. Most metals' empty p shells aren't projected on, so their neighbours' counts and shares take in part of that weight.", "The d shell of Y is wide enough to take in part of the neighbours' states, so its weight in the filled states and at the Fermi level can be too high.", "These states are calculated without spin–orbit coupling, which would split In 5p."], "values": {"filled_shells": {"Y 4d": {"electrons_per_atom": 2.0, "centre_eV": -3.19, "lower_mark_eV": -7.2, "upper_mark_eV": -1.0}, "Rh 4d": {"electrons_per_atom": 8.4, "centre_eV": -2.83, "lower_mark_eV": -4.8, "upper_mark_eV": -1.4}, "In 5s": {"electrons_per_atom": 1.1, "centre_eV": -6.45, "lower_mark_eV": -7.5, "upper_mark_eV": -3.8}, "In 5p": {"electrons_per_atom": 2.2, "centre_eV": -3.04, "lower_mark_eV": -5.8, "upper_mark_eV": -0.9}, "Ge 4s": {"electrons_per_atom": 1.3, "centre_eV": -10.2, "lower_mark_eV": -11.2, "upper_mark_eV": -5.9}, "Ge 4p": {"electrons_per_atom": 2.7, "centre_eV": -4.47, "lower_mark_eV": -6.1, "upper_mark_eV": -1.6}}, "states_at_the_fermi_level_per_eV_per_atom": 0.24, "mean_states_per_eV_per_atom_in_ranges_from_the_fermi_level": {"−1.5 to 0 eV": 0.47, "−0.3 to 0 eV": 0.25, "0 to 0.3 eV": 0.33, "0 to 1.5 eV": 0.66}, "shares_at_the_fermi_level_percent": {"Rh 4d": 51, "Y 4d": 16, "Ge 4p": 11, "In 5p": 6, "Ge 4s": 5, "In 5s": 1, "the rest": 11}, "states_at_the_fermi_level_per_eV_per_atom_of_its_element": {"Y 4d": 0.19, "Rh 4d": 0.24, "In 5s": 0.028, "In 5p": 0.14, "Ge 4s": 0.054, "Ge 4p": 0.13}}, "structure": {"cell": {"a": 9.783, "c": 3.587}, "sites": [["Y", "4g", 0.1748, 0.6748, 0], ["Rh", "2c", 0, 0.5, 0.5], ["Rh", "8j", 0.0688, 0.2134, 0.5], ["In", "2a", 0, 0, 0], ["Ge", "4g", 0.3767, 0.8767, 0]], "relaxed_in": "r²SCAN", "starting_structure": "a calculated one from the Alexandria database"}, "ground_state": {"method": "r²SCAN", "program": "our DFT code", "energy_above_hull_meV_per_atom": 6, "magnetic_order": "none"}, "notes_on_the_results": {"notes": ["Within 1.5 eV of the Fermi level the density of states, per eV and atom and averaged over about 0.1 eV, is highest (1.14) at the lower end of that range. Within 1.5 eV of the Fermi level it is lowest (0.20) at −0.45 eV."]}, "run_times": {"this_property": ["Our DFT code, r²SCAN single point with density of states (20 atoms, 160 k-points, 882-point k-mesh for the density of states): 45 s on 16 vCPUs (AMD EPYC)."]}}